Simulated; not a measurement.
{"formula": "KInNbCl6", "space_group": "P-31c", "property": "effective masses", "method": {"name": "r²SCAN+rVV10 without spin–orbit coupling or phonons, as the bare bands' conductivity masses, averaged over each edge's carriers at 300 K", "program": "The DFT code and BoltzTraP2 26.3.1"}, "notes": ["A carrier's mass is the harmonic mean over directions.", "The distance to the next band is the least at one k-point, among the states within 0.1 eV of the edge.", "The masses are averaged over magnetic domains.", "A density-of-states mass is that of one band with both spins which would hold as many carriers.", "Spin–orbit coupling on its heavy atoms can change the masses markedly.", "The moments are held in their order, which a real crystal may have lost at 300 K. Another order, even of nearly the same energy, can halve or double a heavy mass.", "Values are capped at 50 mₑ. A heavier mass is only rough, and the interpolation's noise can make it far too light.", "The remaining notes are on the crystal's structure and ground state.", "Without a U, the gap in r²SCAN+rVV10 of a compound with moments on an open d shell can be several times too narrow.", "r²SCAN+rVV10 can choose the wrong magnetic order, or give one to a crystal that really has none."], "caution": "Some of these results are doubtful; see the notes after them.", "structure": {"cell": {"a": 7.368, "c": 11.429}, "sites": [["K", "2b", 0, 0, 0], ["In", "2c", "1/3", "2/3", 0.25], ["Nb", "2d", "2/3", "1/3", 0.25], ["Cl", "12i", 0.0627, 0.3971, 0.6285]], "relaxed_in": "r²SCAN+rVV10", "starting_structure": "a calculated one from the Alexandria database"}, "values": {"electron_mass_mₑ": 5.9, "electron_masses_by_direction_mₑ": {"in the ab plane": 4.9, "along c": 9.7}, "electron_density_of_states_mass_mₑ": 3.4, "effective_density_of_conduction_states_at_300_K_per_cm3": 1.6e+20, "conduction_bottom_at": "Γ", "distance_to_the_next_conduction_band_of_its_spin_eV": 0.0, "distance_to_the_conduction_bottom_of_the_other_spin_eV": 0.56, "hole_mass_mₑ": 2.9, "hole_masses_by_direction_mₑ": {"in the ab plane": 1.9, "along c": "over 50"}, "hole_density_of_states_mass_mₑ": 4.4, "effective_density_of_valence_states_at_300_K_per_cm3": 2.3e+20, "valence_top_at": "L", "distance_to_the_next_valence_band_of_its_spin_eV": 0.0, "distance_to_the_valence_top_of_the_other_spin_eV": 1.29}, "ground_state": {"method": "r²SCAN+rVV10", "program": "dft", "energy_above_hull_meV_per_atom": 106, "magnetic_order": "ferromagnetic", "kind_of_order_is_decided_in_this_method": false}, "notes_on_the_results": {"notes": ["Holes, whose edge lies at L: 1.95 mₑ in the ab plane and 87 along c, with a harmonic mean of 2.89. Their density-of-states mass, that of one band with both spins which would hold as many carriers as all their valleys do, is 4.38 mₑ. At the edge's own wavevector, the next band of its spin lies 0.03 eV lower. Among the states within 0.1 eV of the edge, that vertical distance falls to zero. The other spin's edge lies about 1.29 eV lower.", "The gap of these bands, 0.23 eV, is well under HSE06's, 1.17, so their edges may be other states than the real ones, or have other shapes.", "The remaining notes are on the crystal's structure and ground state.", "The magnetic order is undecided, since the lowest states are too close to rank with confidence.", "The gap depends on the order: in r²SCAN+rVV10 and on the same k-points, another state, with opposed spins and no net moment, has a gap that is 0.07 eV wider.", "A distortion to a lower symmetry strains the crystal by up to 0.9% and shifts atoms by up to 0.08 Å, which is averaged out in the structure that is given."], "on_the_method": {"known_error": "We have no test on magnets or on bands as narrow as its electrons', whose masses depend strongly on the functional, and whose real carriers often hop as small polarons."}}, "run_times": {"this_property": ["r²SCAN+rVV10 single point with band energies, 5 runs (18 atoms, 75 k-points, spin-polarised): from 35 s (bands at 33 k-points) to 2.1 min (bands at 320 k-points) on 16 vCPUs (Intel Xeon), summing to 7.3 min.", "BoltzTraP2, band interpolation and Boltzmann transport (18 atoms, 6 bands, 485 irreducible k-points): 5 s on 4 vCPUs (AMD EPYC).", "Together these used 2.0 vCPU-hours."]}}